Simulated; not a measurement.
{"formula": "FrSnSe2S", "space_group": "P-1", "property": "Mössbauer parameters", "of": {"nucleus": "119Sn"}, "method": {"name": "r²SCAN+rVV10", "program": "dft", "known_error": "In our tests its isomer shifts missed 27 measured ones by 0.12 mm/s on average, and its splittings were typically a quarter off, and too large for tin(II)."}, "notes": ["The parameters are for atoms at rest. Velocities are for the γ ray of 23.87 keV. The splitting has the sign of eQVzz, for the excited level's tabulated quadrupole moment Q of −132 mb (Stone, IAEA, INDC(NDS)-0833, 2021).", "The isomer shift is against CaSnO₃ or SnO₂, from the density at the nucleus by a straight line that is fitted to the measured shifts of 27 sites. How well it ranks similar crystals hasn't been tested.", "Spin–orbit coupling is left out, which can move the gradients at and beside Sn. In our tests it moved some heavy elements' by next to nothing, and Bi's in Bi₂Se₃ by over half.", "The remaining notes are on the crystal's structure and ground state.", "Nearly all the compounds of Fr from which the hull is built are copies of like elements' compounds, so a missing competing phase is likelier than usual.", "The gap in r²SCAN+rVV10 is typically 20 to 30% too narrow, by our tests."], "values": {"sites": {"Sn": {"isomer_shift_mm_per_s": 1.37, "quadrupole_splitting_mm_per_s": 0.56, "Vzz_1e21_V_per_m2": -6.52, "asymmetry": 0.45, "Vzz_axis": "at 20° to its shortest bond (to S)"}}}, "structure": {"cell": {"a": 7.004, "b": 6.977, "c": 7.999, "alpha": 92.49, "beta": 115.42, "gamma": 108.38}, "sites": [["Fr", "2i", 0.2446, 0.1701, 0.3881], ["Sn", "2i", 0.2196, 0.5134, 0.9305], ["Se", "2i", 0.1828, 0.6227, 0.6132], ["Se", "2i", 0.3437, 0.2057, 0.9518], ["S", "2i", 0.2106, 0.6775, 0.2002]], "relaxed_in": "r²SCAN+rVV10", "starting_structure": "a guess, made by putting other elements into another crystal's structure, with its cell estimated from like compounds, by learned potentials and a fit to DFT's volumes"}, "ground_state": {"method": "r²SCAN+rVV10", "program": "dft", "energy_above_hull_meV_per_atom": 0, "magnetic_order": "none"}, "notes_on_the_results": {"notes": ["By Löwdin's projections, Sn's valence shell holds 1.22 s and 2.04 p electrons, of which the p orbital along the axis of Vzz holds 0.68 electrons, and the two across it 0.68 each on average. These counts move charge from anions to cations, so they compare only between sites with like neighbours, and to about 0.03 electron. In our tests an imbalance of under 0.2 electron followed the gradient poorly. In a few test crystals an s electron was worth about +3.6 mm/s of shift, and a p electron −0.4."]}, "run_times": {"this_property": ["r²SCAN+rVV10 single point with electric field gradients (10 atoms, 144 k-points): 20 s on 16 vCPUs (Intel Xeon).", "r²SCAN+rVV10 single point (10 atoms, 144 k-points): 30 s on 16 vCPUs (Intel Xeon).", "Together these used 13 vCPU-minutes."]}}